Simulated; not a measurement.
{"subject": "Diffusion of one Ru adatom on bare θ-TaN(0001), ending in Ta", "series": ["Adatoms on bare θ-TaN(0001), ending in Ta, in which the adatom changes", "Ru adatoms on bare faces of compounds and semiconductors, in which the substrate changes"], "substrate": "The cell has Ta₄₈N₃₆ and one adatom, in 10.15 × 10.15 Å at 120°, and is 24.1 Å high. The slab was cut from the bulk crystal, with 7 atomic layers, and Ta outermost on both sides. The lowest 3 are held at the bulk's places. Its lattice constants are r²SCAN+rVV10's. θ-TaN has the structure of WC, and isn't the usual hexagonal phase, ε. Barrier films are mostly cubic or amorphous. The clean slab was relaxed in each semilocal method, also from one random shake, which found nothing lower by over 0.02 eV.", "method": {"rev-vdW-DF2": "Plane-wave PAW in the DFT code, with a cutoff of 510 eV (the middle of a smooth one), 3 × 3 k-points centred on Γ, Gaussian smearing of 0.15 eV extrapolated to zero, and a dipole correction. Sites and saddles were run without spin, unless a test of each found a lower magnetic state. Each site and saddle is converged to 0.03 eV/Å on DFT's own forces, and each saddle's DFT curvature along its path is negative or nearly zero, unless a doubt says otherwise. Forces had an SCF tolerance of 1e-6 eV an atom, which is looser than the default. Each energy had the default, and the program's search for lower electronic states. In a magnetic slab that search keeps the order of the slab's moments.", "r²SCAN+rVV10": "Converged in the same way in the same cell, with a cutoff of 510 eV. Its points began at rev-vdW-DF2's, and it had no search of its own for other sites or paths.", "RPBE": "Converged in the same way in the same cell, with a cutoff of 510 eV. Its points began at rev-vdW-DF2's, and it had no search of its own for other sites or paths.", "search": "The learned potential PET-MAD-S v1.6.0 and then PET-OMat-S v1.0.0, corrected to this case's 15 rev-vdW-DF2 points, proposed the structures. From 6 unlike places it found 2 sites and traced 2 paths between sites. Exchange with the surface's atoms isn't covered. Every energy here is DFT's, but which sites a saddle joins, and the stability of each point in other directions, rest on that corrected potential.", "left_out": "The energies have no zero-point or thermal part, and no spin–orbit coupling. The cell is neutral, and the surface has no defects but those named."}, "known_errors": ["Against 87 measured barriers on flat faces, mostly of metals, r²SCAN+rVV10's median error is 26% (0.08 eV), more often too high than too low, which misses our mark of 20%. Between cases that share an adatom or a substrate and differ by over 0.1 eV, it has the right order in 169 of 186 pairs, with a mean error of 47% of the mean difference. The measurements have errors too, and those of different laboratories sometimes differ severalfold. Only 9 of them aren't on metals (Ge(001), Si(001), TiO2(110), graphene), and there the median error is 31% (0.09 eV), or 26% in PBEsol.", "Against 26 measured adsorption energies of metal atoms, nearly all on metals, r²SCAN+rVV10's median error is 26% (0.53 eV; always guessing the measured median gives 15%), and it binds too strongly in 21. That misses our mark of 10%.", "A harder search from other starts, begun on another potential, was made for 19 random cases of this sort (4 slower ones, on the less symmetric faces above all, had not ended, and may do worse). It changed 1 of 18 barriers by over 0.03 eV (+0.12 eV), and 3 more had a value in only one of the searches. Rearranged structures are only met by chance, and it met one over 0.1 eV below the usual search's lowest in 4 of those cases. In one its lowest site was 0.1 eV (3%) lower.", "Thicker or wider slabs of this sort weren't tried with an adatom."], "meanings": "An adsorption energy is from the clean slab and the free atom, and is negative where the atom binds. A barrier for hopping is the highest saddle on the lowest route that was found from the adatom's lowest site to a copy of it, less that site's energy. A structure counts as rearranged, and not as a site, if an atom of the slab has left its place, or if the adatom lies over 2 Å below where it would touch the slab from above (by covalent radii).", "doubts": ["Some of these results are doubtful; see the notes after them."], "energies_eV": {"barrier for hopping, in the easiest direction": {"rev-vdW-DF2": 0.423, "r²SCAN+rVV10": 0.378, "RPBE": 0.394}, "adsorption energy": {"rev-vdW-DF2": -7.454, "r²SCAN+rVV10": -6.984, "RPBE": -6.527}}, "agreement_between_methods": ["The barrier for hopping spans 0.045 eV among these 3 methods, or 11% of their mean size.", "The adsorption energy spans 0.927 eV among these 3 methods, or 13% of their mean size.", "They agree on the sign of each energy that more than one of them gives."], "rates_per_second": {"about": "At 25, 100, 250 and 400 °C, for crossing one copy of that saddle from the site that its barrier counts from, by transition-state theory with no tunnelling or recrossing. Every method takes rev-vdW-DF2's prefactors, which treat the adatom alone, on a held slab, as a quantum harmonic oscillator. The prefactors haven't been checked against measurements, and an error of 0.1 eV in a barrier changes a rate 49-fold at 25 °C and 5.6-fold at 400 °C.", "hopping, in the easiest direction": {"prefactor": "2.6e12, 2.6e12, 2.5e12, 2.5e12 (from vibrations of 3.2, 3.2 and 7.1 THz at the site, and 4.2 and 6.8 THz across the saddle)", "rev-vdW-DF2": "1.8e5, 4.9e6, 2.1e8, 1.7e9", "r²SCAN+rVV10": "1.0e6, 2.0e7, 5.8e8, 3.8e9", "RPBE": "5.6e5, 1.2e7, 4.1e8, 2.9e9", "fastest_over_slowest": "5.8, 4.1, 2.7, 2.2"}}, "routes_in_rev-vdW-DF2": {"barrier for hopping, in the easiest direction": "Routes of this height span the whole plane. On the corrected potential one of them has 2 moves, of 1.7 and 1.7 Å, and advances by (2.5, 1.5) Å."}, "sites_and_saddles_in_rev-vdW-DF2": {"lowest site": {"nearest_neighbours_A": "3 Ta at 2.49", "height_over_the_clean_slab's_outermost_atom_A": 1.85, "most_displaced_atom_of_the_slab": "Ta, by 0.03 Å", "adatom's_Bader_charge_e": -0.8, "adatom's_Hirshfeld_moment_muB": 0.0, "change_in_the_work_function_eV": -0.44, "atoms_around_the_adatom_A": "Ru 0.00 0.00 0.00; Ta -0.85 -1.47 -1.83; Ta -0.85 1.47 -1.83; Ta 1.69 0.00 -1.83; N 0.00 0.00 -3.32; Ta -3.36 0.00 -1.84; Ta 1.68 2.91 -1.84; Ta 1.68 -2.91 -1.84"}, "saddle of the hop": {"energy_over_the_lowest_site_eV": 0.423, "nearest_neighbours_A": "2 Ta at 2.41", "height_over_the_clean_slab's_outermost_atom_A": 1.85, "most_displaced_atom_of_the_slab": "Ta, by 0.08 Å", "adatom's_Bader_charge_e": -0.86, "adatom's_Hirshfeld_moment_muB": 0.0, "change_in_the_work_function_eV": -0.45, "adatom's_rough_share_of_the_motion_along_the_path": 0.95, "atoms_around_the_adatom_A": "Ru 0.00 0.00 0.00; Ta 0.21 1.51 -1.86; Ta 0.21 -1.52 -1.86; Ta -2.28 0.00 -1.79; Ta 2.71 0.00 -1.80; N 1.06 0.00 -3.31; N -1.49 1.47 -3.33; N -1.49 -1.48 -3.33; Ta -2.35 2.95 -1.85"}, "other site 1": {"energy_over_the_lowest_site_eV": 0.325, "nearest_neighbours_A": "3 Ta at 2.50", "height_over_the_clean_slab's_outermost_atom_A": 1.84, "most_displaced_atom_of_the_slab": "N, by 0.03 Å", "adatom's_Bader_charge_e": -0.9, "adatom's_Hirshfeld_moment_muB": 0.0, "change_in_the_work_function_eV": -0.42, "atoms_around_the_adatom_A": "Ru 0.00 0.00 0.00; Ta -1.71 0.00 -1.82; Ta 0.86 1.48 -1.82; Ta 0.86 -1.49 -1.82; N -0.85 1.47 -3.30; N -0.85 -1.47 -3.30; N 1.70 0.00 -3.30; Ta -1.70 2.94 -1.81; Ta -1.70 -2.95 -1.81; Ta 3.40 0.00 -1.81"}}, "clean_surface": {"work_function_eV": {"rev-vdW-DF2": 5.22, "r²SCAN+rVV10": 5.22, "RPBE": 4.92}, "top_layer's_d_band_centre_from_the_Fermi_level_eV": {"rev-vdW-DF2": {"Ta": 1.27}}, "largest_Hirshfeld_moment_of_an_atom_muB": {"rev-vdW-DF2": 0.0, "r²SCAN+rVV10": 0.32, "RPBE": 0.0}}, "free_atom": {"moment_muB": {"rev-vdW-DF2": 4.0, "r²SCAN+rVV10": 4.0, "RPBE": 4.0}}, "notes_on_the_results": {"doubts": ["For the clean slab, the program warned in r²SCAN+rVV10 that a lower magnetic order may exist.", "For the saddle of the hop and clean slab, the program warned in r²SCAN+rVV10 that it couldn't confirm the electronic state as the lowest.", "The clean slab is magnetic in r²SCAN+rVV10 (up to 0.32 μB on an atom), but not in rev-vdW-DF2 and RPBE. That magnetism may be an error of the functional, which its values then carry."]}, "run_times": ["r²SCAN+rVV10 relaxation of a clean slab (84 atoms): 3,736 s on 16 vCPUs (AMD EPYC).", "rev-vdW-DF2 relaxation of a clean slab, 2 runs (84 atoms): 76 to 416 s each on 16 vCPUs (AMD EPYC).", "search for sites and paths on the learned potential PET-MAD-S v1.6.0 (85 atoms): 82 s on 8 vCPUs (Intel Xeon).", "rev-vdW-DF2 single points that steer the search in the DFT code, 2 runs (85 atoms): 110 to 226 s each on 16 vCPUs (AMD EPYC).", "search for sites and paths on the learned potential PET-OMat-S v1.0.0, corrected to the DFT points so far, 4 runs (85 atoms): 70 to 109 s each on 8 vCPUs (AMD EPYC).", "rev-vdW-DF2 points that settle a minimum, and its search for lower states, in the DFT code, 2 runs (85 atoms): 431 to 470 s each on 16 vCPUs (AMD EPYC).", "rev-vdW-DF2 points that settle a saddle, and its search for lower states, in the DFT code (85 atoms): 667 s on 16 vCPUs (AMD EPYC).", "rev-vdW-DF2 single point of a clean slab, with the search for lower states, in the DFT code (84 atoms): 363 s on 16 vCPUs (AMD EPYC).", "rev-vdW-DF2 states of a free atom in the DFT code (1 atoms): 30 s on 8 vCPUs (AMD EPYC).", "rev-vdW-DF2 single points for the adatom's vibrations in the DFT code, 2 runs (85 atoms): 237 to 279 s each on 16 vCPUs (AMD EPYC).", "r²SCAN+rVV10 single point of a clean slab, with the search for lower states, in the DFT code (84 atoms): 2,567 s on 16 vCPUs (AMD EPYC).", "r²SCAN+rVV10 states of a free atom in the DFT code (1 atoms): 43 s on 8 vCPUs (AMD EPYC).", "r²SCAN+rVV10 points that settle a minimum, and its search for lower states, in the DFT code (85 atoms): 3,145 s on 16 vCPUs (AMD EPYC).", "r²SCAN+rVV10 points that settle a saddle, and its search for lower states, in the DFT code (85 atoms): 2,554 s on 16 vCPUs (AMD EPYC).", "RPBE relaxation of a clean slab, 2 runs (84 atoms): 134 to 441 s each on 16 vCPUs (AMD EPYC).", "RPBE single point of a clean slab, with the search for lower states, in the DFT code (84 atoms): 514 s on 16 vCPUs (AMD EPYC).", "RPBE states of a free atom in the DFT code (1 atoms): 18 s on 8 vCPUs (AMD EPYC).", "RPBE points that settle a minimum, and its search for lower states, in the DFT code (85 atoms): 515 s on 16 vCPUs (AMD EPYC).", "RPBE points that settle a saddle, and its search for lower states, in the DFT code (85 atoms): 652 s on 16 vCPUs (AMD EPYC)."]}